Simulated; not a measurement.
{"formula": "Pd3GeAs", "space_group": "Pmc2_1", "property": "electric field gradients and quadrupole couplings", "method": {"name": "r²SCAN", "program": "dft", "known_error": "In our tests on 74 crystals, 83 quadrupole couplings of various elements lay typically 10% from the measured ones, and within 25% four times in five, though small ones can be far off."}, "notes": ["The gradients are for atoms at rest. Vzz is the tensor's principal value of largest size. A coupling is the size of eQVzz/h, for the isotope's tabulated quadrupole moment Q (Stone, IAEA, INDC(NDS)-0833, 2021). A site's number counts its element's sites in the structure's order."], "caution": "Some of these results are doubtful; see the notes after them.", "values": {"sites": {"Pd1": {"Vzz_1e21_V_per_m2": null}, "Pd2": {"Vzz_1e21_V_per_m2": null}, "Pd3": {"Vzz_1e21_V_per_m2": null}, "Ge": {"Vzz_1e21_V_per_m2": 11.2, "asymmetry": 0.39, "isotope": "73Ge", "quadrupole_coupling_size_MHz": 53.2, "highest_NQR_line_MHz": 8.76}, "As": {"Vzz_1e21_V_per_m2": -9.02, "asymmetry": 0.25, "Vzz_axis": "towards a neighbouring Pd", "isotope": "75As", "quadrupole_coupling_size_MHz": 67.8, "highest_NQR_line_MHz": 34.3}}}, "structure": {"cell": {"a": 3.939, "b": 7.351, "c": 6.11}, "sites": [["Pd", "2a", 0, 0.0832, 0], ["Pd", "2a", 0, 0.3071, 0.39], ["Pd", "2b", 0.5, 0.1854, 0.6816], ["Ge", "2b", 0.5, 0.1446, 0.256], ["As", "2a", 0, 0.3724, 0.7858]], "relaxed_in": "r²SCAN", "starting_structure": "a calculated one from the Alexandria database"}, "ground_state": {"method": "r²SCAN", "program": "dft", "energy_above_hull_meV_per_atom": 106, "magnetic_order": "none"}, "notes_on_the_results": {"notes": ["In 10²¹ V/m², Vzz comes out as +3.79 (asymmetry 0.68) at Pd1, −6.22 (asymmetry 0.37) at Pd2 and +3.71 (asymmetry 0.95) at Pd3. That isn't given as a value, since it's what is left of large parts that cancel, on which our codes have disagreed.", "By Löwdin's projections, As's p orbital along the axis of Vzz holds 1.23 electrons, and the two across it 1.10 each on average. These counts move charge from anions to cations, so they compare only between sites with like neighbours, and to about 0.03 electron. In our tests an imbalance of under 0.2 electron followed the gradient poorly.", "At Ge, a coarser mesh of k-points may change the gradient by up to a quarter, or by 0.04 × 10²¹ V/m² where it is small.", "Where the asymmetry is near 1, Vzz's sign and axis say little."]}, "run_times": {"this_property": ["r²SCAN single point with electric field gradients, 2 runs (10 atoms): 30 s (1,092 k-points) and 48 s (2,160 k-points) on 16 vCPUs (Intel Xeon).", "r²SCAN single point (10 atoms, 480 k-points): 90 s on 4 vCPUs (Intel Xeon).", "Together these used 27 vCPU-minutes."]}}